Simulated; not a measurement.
{"formula": "NaPb2YBr8", "space_group": "P2/m", "property": "Bader charges", "method": {"name": "r²SCAN+rVV10, with Bader's analysis of the density", "program": "our DFT code", "known_error": "In our tests on over 100 crystals, our DFT code's and VASP's mean charges of an element differed by 0.01 e in the median, and by about 0.3 e at most, in perchlorates, where our DFT code's match a calculation with all the electrons."}, "notes": ["Sites are numbered by element in the order of the structure's list, and are given only where an element's atoms differ by 0.05 e or more.", "A Bader charge is not an oxidation state: in a salt it's usually smaller, and in an alloy it also counts how the atoms share the space.", "Our own script averages the atoms' charges, and gives any maximum of the density on a bond between two like atoms of a non-metal or metalloid to those atoms.", "The values leave out spin–orbit coupling.", "The remaining notes are on the crystal's structure and ground state.", "The gap of a halide in r²SCAN+rVV10 is typically 25 to 35% too narrow, by our tests.", "With spin–orbit coupling a gap in r²SCAN+rVV10 is usually too narrow, so it needn't be nearer the real one than the gap without."], "values": {"mean_charges_e": {"Na": 0.88, "Pb": 1.22, "Y": 2.1, "Br": -0.68}, "charges_of_unlike_sites_e": {"Br1": -0.62, "Br2": -0.67, "Br3": -0.71}, "mean_basin_volumes_Å3": {"Na": 9.8, "Pb": 25.3, "Y": 14.9, "Br": 40.8}}, "structure": {"cell": {"a": 6.629, "b": 8.679, "c": 7.053, "beta": 90.45}, "sites": [["Na", "1a", 0, 0, 0], ["Pb", "2l", 0.5, 0.2445, 0.5], ["Y", "1b", 0, 0.5, 0], ["Br", "2m", 0.2472, 0, 0.6556], ["Br", "2n", 0.225, 0.5, 0.6657], ["Br", "4o", 0.2429, 0.2625, 0.1425]], "relaxed_in": "r²SCAN+rVV10", "starting_structure": "a calculated one from the Alexandria database"}, "ground_state": {"method": "r²SCAN+rVV10", "program": "our DFT code", "energy_above_hull_meV_per_atom": 35, "magnetic_order": "none"}, "run_times": {"this_property": ["Our DFT code, r²SCAN+rVV10 single point with Bader charges (12 atoms, 96 k-points): 14 s on 16 vCPUs (Intel Xeon)."]}}